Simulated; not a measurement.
{"formula": "Zn3Mn9O16", "space_group": "P-4m2", "property": "orbital make-up of the electronic states", "method": {"name": "r²SCAN+U (U = 1.7 eV on Mn), with Löwdin's projections of the states", "program": "our DFT code", "known_error": "In our tests on eleven compounds of Cr to Ni, VASP's U, which acts on other orbitals than our DFT code's, gave the d states 1 to 9 points more of the valence edge, in one made the lowest empty state another band's, and moved the d states' centre up by up to 0.4 eV and the anion's p down by up to 0.6 in the five where those were compared, while another choice of orbitals often changes a share by 10 to 60% of itself."}, "notes": ["Our DFT code projects the states on free atoms' orbitals, made orthogonal by Löwdin's method, and our own script averages over energy, so counts and shares are approximate.", "A shell's centre is the mean energy of the middle 80% of its filled states, over all its element's atoms, and its marks are the means around their 10% and 90% points. Its count includes its share of the bonds, so a formally empty shell has one too.", "What a shell has below the lowest energy that is counted, as in the 2s bands of N, O and F, is left out, so its count can be short.", "In our tests against measurement (in arXiv:1505.05245 and arXiv:2007.11150), r²SCAN put the d states of Zn and Cd 1.6 to 3.2 eV too high.", "Energies are from the valence-band top, and states are counted down to −12 eV, or −17 for Zn 3d. A shell may have gaps between its marks, so its centre is a mean and needn't be a level. Weight in a distant band can pull a mark far out, and the centre too.", "The U lowers the filled states of the shell that it acts on and raises the empty ones, so these figures depend on its size.", "The shares of the highest filled and the lowest empty state are means over any states that are degenerate with them. Those within 0.3 eV can differ, since a flatter band nearby can outweigh that state.", "The rest of the states lies in shells that aren't named, such as most elements' outer s, or in no orbital, as between the atoms. Most metals' empty p shells aren't projected on, so their neighbours' counts and shares take in part of that weight.", "The remaining notes are on the crystal's structure and ground state.", "In our tests on oxides, the gap in r²SCAN with a U missed measured ones by 0.5 eV on average, and was about as often too wide as too narrow.", "r²SCAN+U can choose the wrong magnetic order, or give one to a crystal that really has none."], "caution": "The crystal's structure or ground state is in some doubt; see the notes after the results.", "structure": {"cell": {"a": 5.735, "c": 9.323}, "sites": [["Zn", "1a", 0, 0, 0], ["Zn", "2g", 0, 0.5, 0.2489], ["Mn", "1c", 0.5, 0.5, 0.5], ["Mn", "4j", 0.2489, 0, 0.3721], ["Mn", "4k", 0.2496, 0.5, 0.8763], ["O", "4j", 0.2271, 0, 0.6207], ["O", "4j", 0.2738, 0, 0.1278], ["O", "4k", 0.2222, 0.5, 0.635], ["O", "4k", 0.2742, 0.5, 0.1204]], "relaxed_in": "r²SCAN+U (U = 1.7 eV on Mn)", "starting_structure": "a calculated one from the Materials Project"}, "values": {"filled_shells": {"Zn 3d": {"electrons_per_atom": 9.9, "centre_eV": -5.4, "lower_mark_eV": -6.4, "upper_mark_eV": -3.2}, "Mn 3d": {"electrons_per_atom": 4.9, "centre_eV": -3.65, "lower_mark_eV": -6.1, "upper_mark_eV": -1.1}, "O 2p": {"electrons_per_atom": 5.2, "centre_eV": -3.87, "lower_mark_eV": -6.3, "upper_mark_eV": -1.5}}, "shares_within_0.3_eV_of_the_valence_band_top_percent": {"O 2p": 52, "Mn 3d": 43, "Zn 3d": 1, "the rest": 3}, "shares_within_0.3_eV_of_the_conduction_band_bottom_percent": {"Mn 3d": 56, "O 2p": 33, "the rest": 11}, "shares_of_the_highest_filled_state_percent": {"O 2p": 56, "Mn 3d": 41, "Zn 3d": 1, "the rest": 3}, "shares_of_the_lowest_empty_state_percent": {"Mn 3d": 55, "O 2p": 30, "Zn 3d": 1, "the rest": 15}, "other_spins_edge_below_the_valence_band_top_eV": 0.13, "other_spins_edge_above_the_conduction_band_bottom_eV": 0.0, "top_and_bottom_have_opposite_spins": true}, "ground_state": {"method": "r²SCAN+U", "program": "our DFT code", "energy_above_hull_meV_per_atom": 0, "magnetic_order": "ferrimagnetic", "kind_of_order_is_decided_in_this_method": false}, "notes_on_the_results": {"notes": ["The remaining notes are on the crystal's structure and ground state.", "The magnetic order is undecided, since most of the net moment is that of Mn spins, alone or in chains or layers, on which the other spins' couplings largely cancel, and no order was obtained that differs only in that these alternate.", "In its magnetic order, a distortion strains the crystal by up to 0.4% and shifts atoms by up to 0.01 Å, which is averaged out in the structure that is given.", "The electrons with a U may settle in several states, and this is the lowest that a search found in this cell."]}, "run_times": {"this_property": ["Our DFT code, r²SCAN+U single point with density of states (28 atoms, 75 k-points, 600-point k-mesh for the density of states, spin-polarised): 4.4 min on 16 vCPUs (AMD EPYC)."]}}